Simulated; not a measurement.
{"formula": "TiPd6Cu5", "space_group": "Cmmm", "property": "optical response and colour of a metal", "method": {"name": "r²SCAN", "program": "dft", "known_error": "In our tests on 21 metals, its reflectance near 633 nm missed the measured one by 4 percentage points in the median, but by 19 to 28 in copper, TiN and AuAl₂, and in an earlier test by 38 in VN."}, "notes": ["The spectrum is that of independent particles, without local fields or spin–orbit coupling. The free electrons' damping isn't calculated, but taken as 0.1 eV. The transitions between bands are smeared by 0.1 eV, and their lifetimes, which would smooth peaks and dips, are left out.", "A reflectance is a flat surface's at normal incidence, and the colour is that of its mirror reflection in daylight. They and ε are means over polarisations. The film is free-standing and has that mean ε, and the sunlight is AM1.5G. The sphere is far smaller than the wavelength, and a value for a range is a mean over photon energy.", "r²SCAN puts the filled d bands of Cu too high, so any transitions from them begin too low, in a true metal by some tenths of an eV.", "The lowest plasmon is taken as the first energy at which ε₁ rises through zero with an ε₂ under 2, or under 5 if that zero is sharp."], "structure": {"cell": {"a": 3.991, "b": 11.912, "c": 6.821}, "sites": [["Ti", "2a", 0, 0, 0], ["Pd", "4l", 0, 0.5, 0.246], ["Pd", "8n", 0, 0.1663, 0.2513], ["Cu", "2d", 0, 0, 0.5], ["Cu", "4i", 0, 0.3301, 0], ["Cu", "4j", 0, 0.3361, 0.5]], "relaxed_in": "r²SCAN", "starting_structure": "a calculated one from the Open Quantum Materials Database"}, "values": {"unscreened_plasma_energy_of_free_electrons_eV": 4.31, "least_unscreened_plasma_energy_over_polarisations_eV": 3.81, "polarisation_of_plasmon_and_onset": "along a", "lowest_plasmon_eV": null, "interband_onset_eV": null, "reflectance_percent": {"450 nm": 64, "550 nm": 67, "633 nm": 65, "650 nm": 65}, "permittivity_at_633_nm": {"ε1": -7.8, "ε2": 32}, "interband_ε2": {"0.5 eV": 62, "0.75 eV": 40, "1 eV": 31, "1.25 eV": 42, "1.5 eV": 41, "2 eV": 30, "3 eV": 12, "5 eV": 5.8}, "plasmonic_quality_−ε1/ε2_at_633_nm": 0.25, "colour_CIELAB": {"L*": 85, "a*": -2, "b*": 2, "C*": 3}, "sunlight_absorbed_by_an_opaque_piece_percent": 35, "daylight_through_a_10_nm_film_percent": 15, "width_of_hyperbolic_range_eV": 0.0, "absorption_of_a_small_sphere_in_water_um2_per_um3": {"400 to 700 nm": 13, "700 to 1350 nm": 3.6}, "mean_interband_ε2_from_800_to_2500_nm": 41}, "ground_state": {"method": "r²SCAN", "program": "dft", "energy_above_hull_meV_per_atom": 0, "magnetic_order": "none"}, "notes_on_the_results": {"notes": ["The free electrons' plasma energy is 4.31 eV (4.7 along a, 3.8 along b and 4.4 along c). The plasmon is given for light polarised along a, where the crystal conducts best. That polarisation's ε₁ first rises through zero at 0.90 eV, but with an ε₂ of 26 that is too damped to count as a plasmon. That polarisation has no plasmon up to 24 eV.", "Up to 8 eV, the mean ε₂ of the transitions between bands has a local peak of 44 at 1.4 eV. For light polarised along a, the ε₂ of the transitions between bands is already over 1 at 0.3 eV, the lowest energy that is looked at, so no onset is given.", "The absorption of a small sphere of it in water has no strong, clear peak between 0.5 and 5 eV, but rises to 89 μm² per μm³ by 5 eV. The sphere's plasmon needs ε₁ near −3.5 and a small ε₂.", "From 1.32 eV to 1.70 eV, ε₁ is negative for one polarisation and positive for another, and that is the widest of several such stretches. But to count as hyperbolic it has to be larger in size than ε₂ in both, and no such range is 0.05 eV wide. Within that stretch it comes nearest at 1.52 eV, where ε is 5.9 + 40i along a, −6.9 + 45i along b and −5.6 + 38i along c."]}, "run_times": {"this_property": ["r²SCAN single point with independent-particle optics (12 atoms, 384 k-points, 196 bands, k·p interpolation between the k-points): 4.8 min on 4 vCPUs (Intel Xeon)."]}}